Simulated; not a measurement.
{"formula": "Sr3Al3TaSi2O14", "space_group": "P321", "property": "second-order optical susceptibility", "method": {"name": "r²SCAN perturbation theory to third order, for the electrons at low frequency with the ions held", "program": "The DFT code, with our own scripts for the figures over directions", "known_error": "In our tests on 17 crystals with gaps over 1.5 eV in r²SCAN, a main entry was typically 15% from the one measured with infrared light and at worst 3 times it, in NaNO₂, and small entries were far rougher."}, "notes": ["The response has local fields but no excitons, and keeps r²SCAN's own gap, which is about 5.3 eV on its k-mesh, though a mesh can miss the band edges.", "d is half of χ⁽²⁾, in Voigt's notation with x along a and z along c. Symmetry, and Kleinman's at low frequency, gives the entries that aren't listed, and all change sign in the inverted crystal.", "A powder's d is Kurtz and Perry's root mean square over orientations, which ignores phase matching. The largest d is a size, without its sign.", "Miller's ratio is the powder's d over the cube of the mean linear susceptibility.", "The values leave out spin–orbit coupling.", "The remaining notes are on the crystal's structure and ground state.", "In a wide-gap oxide of Ti, V, Nb, Ta, Mo or W, the gap in r²SCAN is typically 0 to 15% below the measured edge of absorption, by our tests."], "values": {"powder_d_pm_per_V": 0.54, "largest_d_with_pump_and_harmonic_polarised_alike_pm_per_V": 0.78, "light_polarised_for_that_d": "along a", "d_pm_per_V": {"d11": -0.78}, "refractive_indices_for_light_polarised": {"across c": 1.734, "along c": 1.762}, "miller_ratio_pm_per_V": 0.064}, "structure": {"cell": {"a": 8.234, "c": 5.006}, "sites": [["Sr", "3e", 0.4263, 0, 0], ["Al", "3f", 0.742, 0, 0.5], ["Ta", "1a", 0, 0, 0], ["Si", "2d", "1/3", "2/3", 0.4711], ["O", "2d", "1/3", "2/3", 0.79], ["O", "6g", 0.1032, 0.2231, 0.7638], ["O", "6g", 0.1651, 0.694, 0.3415]], "relaxed_in": "r²SCAN", "starting_structure": "a calculated one from the Materials Cloud three-dimensional crystals database, as copied in the data set Massive Atomic Diversity"}, "ground_state": {"method": "r²SCAN", "program": "dft", "energy_above_hull_meV_per_atom": 0, "magnetic_order": "none"}, "run_times": {"this_property": ["r²SCAN DFPT Raman tensors and χ⁽²⁾ with their ground state (23 atoms, 12 k-points, 36-point k-mesh for the density and further k-points of its own for the field's response): 64 s on 16 vCPUs (AMD EPYC)."]}}